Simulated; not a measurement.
{"formula": "CaLa2O2", "space_group": "I4/mmm", "property": "Bader charges", "method": {"name": "r²SCAN+rVV10, with Bader's analysis of the density", "program": "our DFT code", "known_error": "In our tests on over 100 crystals, our DFT code's and VASP's mean charges of an element differed by 0.01 e in the median, and by about 0.3 e at most, in perchlorates, where our DFT code's match a calculation with all the electrons."}, "notes": ["A Bader charge is not an oxidation state: in a salt it's usually smaller, and in an alloy it also counts how the atoms share the space.", "Our own script averages the atoms' charges, and gives any maximum of the density on a bond between two like atoms of a non-metal or metalloid to those atoms.", "Electrons between the atoms, as in an electride, count as an atom's unless the density has a maximum there.", "The remaining notes are on the crystal's structure and ground state.", "Without a U, r²SCAN+rVV10 can turn an insulating oxide or halide with moments into a metal.", "r²SCAN+rVV10 can give a metal moments that are too large, or that the real one lacks, and can choose the wrong order."], "values": {"mean_charges_e": {"Ca": -0.5, "La": 1.64, "O": -1.39}, "mean_basin_volumes_Å3": {"Ca": 61.2, "La": 29.4, "O": 15.1}}, "structure": {"cell": {"a": 4.146, "c": 17.468}, "sites": [["Ca", "2a", 0, 0, 0], ["La", "4e", 0, 0, 0.3165], ["O", "4d", 0, 0.5, 0.25]], "relaxed_in": "r²SCAN+rVV10", "starting_structure": "a calculated one from the Alexandria database"}, "ground_state": {"method": "r²SCAN+rVV10", "program": "our DFT code", "energy_above_hull_meV_per_atom": 123, "magnetic_order": "ferromagnetic"}, "run_times": {"this_property": ["Our DFT code, r²SCAN+rVV10 single point with Bader charges (5 atoms, 576 k-points, spin-polarised): 54 s on 4 vCPUs (AMD EPYC)."]}}